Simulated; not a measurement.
{"formula": "Cu", "space_group": "Fm-3m", "property": "sound speeds, the Debye temperature, and rough estimates of the thermal conductivity", "method": {"name": "Christoffel's equation for sound, starting from the crystal as relaxed in MS2", "program": "VASP 6.6.1", "run_in": "MS2", "by_quantity": ["Debye temperature, longitudinal speed of sound, transverse speed of sound: MS2, from the elastic constants"], "in_general": "The elastic constants, from strained cells in the ground state's own method, give the speeds and the Debye temperature. Cahill's model gives the conductivity of a glass, and Slack's formula a rough one for the crystal, with no scattering calculated and the anharmonicity guessed from Poisson's ratio. In our test on 51 measured crystals, with r²SCAN's elastic constants, Slack's was typically off by a factor of 2.6, either way. The ground state's own program gives the stresses. Our own scripts fit the elastic constants to them, and apply the published formulas."}, "values": {"longitudinal_sound_speed_of_a_polycrystal_in_km/s": 5.17, "shear_sound_speed_of_a_polycrystal_in_km/s": 2.56, "Debye_mean_of_the_sound_speeds_in_km/s": 2.82, "highest_sound_speed_in_any_direction_in_km/s": 5.63, "lowest_sound_speed_in_any_direction_in_km/s": 1.83, "acoustic_impedance_of_a_polycrystal_in_MRayl": 48.3, "Debye_temperature_from_the_elastic_constants_in_K": 374, "least_lattice_thermal_conductivity_at_300_K_by_Cahill's_model_in_W/(m_K)": 1.0, "lattice_thermal_conductivity_at_300_K_by_Slack's_formula_in_W/(m_K)": null}, "structure": {"cell": {"a": 3.56}, "sites": [["Cu", "4a", 0, 0, 0]], "relaxed_in": "MS2", "starting_structure": "a measured one from the Crystallography Open Database"}, "notes_on_the_results": {"notes": ["Sound, from the elastic constants by VASP's MS2: in a polycrystal 5.17 km/s lengthwise and 2.56 in shear, from a bulk modulus of 168 GPa, a shear modulus of 61.4 GPa and a density of 9.35 g/cm³. Its acoustic impedance is 48.3 MRayl.", "The three waves' speeds in km/s are 4.73, 3.21 and 3.21 along a. Over all directions they range from 1.83 to 5.63.", "Debye temperature: 374 K, from a mean speed of 2.82 km/s, which is over the single crystal's directions and weights the slowest waves most.", "Cahill's model gives 1.00 W/(m K) at 300 K for the conductivity that its lattice would have as a glass, which is roughly the least that it could have.", "In MS2 it is a metal, whose electrons carry and scatter heat, so Slack's estimate is left out."]}, "run_times": {"this_calculation": ["The learned potential PET-OMat, finite-difference Hessian to precondition DFT's relaxation, 2 runs (1 atom): 1 to 2 s each on 4 vCPUs (Intel Xeon).", "VASP, MS2 relaxation in a fixed cell for the elastic constants, 2 runs (1 atom, 32×32×32 k-mesh, 1 step): 2.3 to 2.6 min each on 16 vCPUs (Intel Xeon).", "Together these used 79 vCPU-minutes."]}}